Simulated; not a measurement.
{"formula": "Bi2Ge3O9", "space_group": "P6_3/m", "property": "point defect", "of": {"defect": "interstitial H"}, "method": {"name": "DD-RSH-CAM supercell at one k-point, with the atoms held where r²SCAN left them after a search in PBEsol, and corrected for its size", "program": "VASP 6.6.1, with our DFT code for the band gap and the permittivities, and pydefect 0.10.1 for the correction", "known_error": "Hydrogen's levels were 0.13 eV from measured ones on average in eight semiconductors, though in wide gaps it came out deep where a shallow state is also seen."}, "notes": ["Charges from +1 to −1 were calculated, in a supercell of 84 atoms whose images lie 9.9 Å apart. There, at one mean-value k-point, away from Γ, VASP relaxed eleven defect structures with PBEsol, and then, with r²SCAN, the best at each charge that the defect held. A relaxation stops, often at its first step in the second functional, once it is predicted to gain under 4 meV more in the first or 8 meV in the second, and that gain is counted. One that runs out of steps may have up to 50 meV left. The size correction (after Kumagai and Oba) uses a static permittivity of 8.5 to 11.9 by axis.", "VASP then ran DD-RSH-CAM on four of the defect's structures and on the perfect cell, with the atoms held. Those are the states that were stable in r²SCAN or might become so, and the hybrid hasn't tested any other charge. The valence-band top is the perfect cell's highest level, moved by r²SCAN's step from its k-point to the true top, and the gap of 5.9 eV is DD-RSH-CAM's by our DFT code. These values leave out spin–orbit coupling, which narrows the ground state's gap by 0.15 eV. DD-RSH-CAM's share of exact exchange falls from 100% at short range to 27% at long range, which is the inverse of the crystal's electronic permittivity, and is half way between at 0.4 Å.", "Only its likeliest places were calculated, so a lower one may have been missed. Only the nearest neighbours are listed, so longer bonds may be left out.", "In our tests on nine oxides of Zn, Cd or main-group metals, DD-RSH-CAM's gap was always wider than the measured one, by 0.7 eV on average. So this gap may be too wide, and levels may lie nearer one edge or both than is given.", "The remaining notes are on the crystal's structure and ground state.", "With spin–orbit coupling a gap in r²SCAN is usually too narrow, so it needn't be nearer the real one than the gap without."], "caution": "Some of these results are doubtful; see the notes after them.", "structure": {"cell": {"a": 7.001, "c": 9.904}, "sites": [["Bi", "4f", "1/3", "2/3", 0.0265], ["Ge", "6h", 0.2915, 0.0745, 0.25], ["O", "6h", 0.0662, 0.7999, 0.25], ["O", "12i", 0.0787, 0.6507, 0.603]], "relaxed_in": "r²SCAN", "starting_structure": "a measured one from the Crystallography Open Database"}, "values": {"host_band_gap_eV": 5.91, "stable_charges": [1, -1], "transition_levels": [{"charges": "+1/-1", "above_valence_band_eV": 4.53, "below_conduction_band_eV": 1.37}]}, "ground_state": {"method": "r²SCAN", "program": "our DFT code", "energy_above_hull_meV_per_atom": 21, "magnetic_order": "none"}, "notes_on_the_results": {"notes": ["As the Fermi level rises through the gap, the defect's charge goes from +1 to −1. (+1/−1) lies 4.53 eV above the valence-band top and 1.37 eV below the conduction-band bottom. It takes more than one electron at once (negative U), and there the charge 0 lies 1.03 eV higher.", "Counting from the valence-band top, the study from r²SCAN's energies, in HSE06's gap of 4.5 eV, has (+1/−1) at 3.30 eV. That puts (+1/−1) 1.23 eV below HSE06's conduction-band bottom.", "At a charge of +1, it has 1 O at 0.99 Å. At a charge of −1, it has 1 Ge at 1.60 Å.", "At a charge of −1, DD-RSH-CAM leaves a force of 0.8 eV/Å, net of any in the perfect cell, on an atom, so that state might gain up to some tenths of an eV by relaxing.", "The remaining notes are on the crystal's structure and ground state.", "Without spin–orbit coupling, a wide gap in r²SCAN of an oxide of Bi is typically within about 10% of the measured edge of absorption."]}, "run_times": {"this_property": ["Our DFT code, r²SCAN DFPT permittivity and Born charges with their ground state (28 atoms, 48 k-points, 48-point k-mesh for the density and further k-points of its own for the field's response): 27 s on 16 vCPUs (AMD EPYC).", "Our DFT code, RPA@r²SCAN dielectric matrix at one q-point with its ground state (28 atoms, 4 k-points, 1,754 empty bands, 150 eV screening cutoff): 63 s on 16 vCPUs (AMD EPYC).", "Our DFT code, DD-RSH-CAM single point (28 atoms, 18 k-points): 56 s on 16 vCPUs (AMD EPYC).", "Our DFT code, r²SCAN single point, 2 runs (28 atoms): 14 s (48 k-points) and 19 s (108 k-points) on 4 vCPUs.", "Our DFT code, HSE06 single point (28 atoms, 18 k-points): 51 s on 16 vCPUs (AMD EPYC).", "Our DFT code, r²SCAN single point with band energies (28 atoms, 48 k-points, bands at 4 k-points): 9 s on 4 vCPUs (Intel Xeon 6975P-C).", "Our DFT code, r²SCAN DFPT Γ-point phonons, permittivity and Born charges with their ground state (28 atoms, 48 k-points, 48-point k-mesh for the density and further k-points of its own for the field's response): 2.8 min on 4 vCPUs (AMD EPYC 9R05).", "pydefect, finite-size charge corrections, 17 runs: 2 to 7 s each on 4 vCPUs (AMD EPYC), summing to 54 s.", "Its runs, timed or not, include those on the perfect crystal, and the semilocal search for the defect's structures."]}}